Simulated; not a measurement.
{"series": "Responses to fields and strains: Hf0.5Zr0.5O2 with 4 X on cation sites and 2 anion vacancies, in a cell of 32 formula units, as a (111) film at -2% strain", "what_changes": "the element X", "about": "These values are gathered from the members' own records, and the series may have further members that aren't given here. A pair of members is compared in the methods that have both. The methods disagree on it if two put it in opposite orders, each by more than any stated margin, and it's otherwise too close to tell if one is within that margin. Signs are counted likewise. A percentage is null where the mean size is within the margin. Agreement between methods doesn't show that they're right.", "quantities": [{"quantity": "the polar phase's static permittivity normal to the film", "methods_and_checks": ["DFT, for one domain at 0 K, from structures that the learned potential PET-MAD proposed. Each functional has its own relaxations. Against measurements, the static permittivity of stress-free cells in r²SCAN+rVV10 had errors of −31 to +145% (8 values) in HfO2 and its alloys and −11 to +27% (6 values) in ZrO2 and its alloys."], "members": [{"member": "Al", "note": "No value in r²SCAN+rVV10. It relaxed to a structure nearer to the tetragonal phase."}, {"member": "Y", "r²SCAN+rVV10": 23.6, "r²SCAN": 24.2, "PBEsol": 25.0, "LDA": 24.1}, {"member": "La", "note": "No value in r²SCAN+rVV10. It distorted past our own limits for counting it as that phase, or changed its variant."}, {"member": "Gd", "r²SCAN+rVV10": 23.8, "r²SCAN": 24.5, "PBEsol": 25.2, "LDA": 24.0}, {"member": "Ga", "note": "No value in r²SCAN+rVV10. It relaxed to a structure nearer to the tetragonal phase."}, {"member": "Sc", "note": "In every method the polar cell lies 32 to 40% of the way from the pure phase to the tetragonal phase, so its piezoelectric constants can be far from an undistorted one's.", "r²SCAN+rVV10": 32.1, "r²SCAN": 33.7, "PBEsol": 36.0, "LDA": 36.0}], "agreement": {"margin": 0.3, "all methods": {"on_each_member's_sign": {"agree": 3, "disagree": 0}, "on_each_pair's_order": {"disagree": 0, "too_close_to_tell": 1}}, "r²SCAN against r²SCAN+rVV10": {"on_each_member's_sign": {"agree": 3, "disagree": 0}, "on_each_pair's_order": {"disagree": 0, "too_close_to_tell": 1}, "mean_difference": 0.967, "mean_absolute_difference_as_percent_of_the_mean_size": 3.6, "mean_absolute_difference_in_changes_between_members_as_percent_of_their_mean_size": 11.8}, "PBEsol against r²SCAN+rVV10": {"on_each_member's_sign": {"agree": 3, "disagree": 0}, "on_each_pair's_order": {"disagree": 0, "too_close_to_tell": 1}, "mean_difference": 2.23, "mean_absolute_difference_as_percent_of_the_mean_size": 8.4, "mean_absolute_difference_in_changes_between_members_as_percent_of_their_mean_size": 29.4}, "LDA against r²SCAN+rVV10": {"on_each_member's_sign": {"agree": 3, "disagree": 0}, "on_each_pair's_order": {"disagree": 0, "too_close_to_tell": 1}, "mean_difference": 1.53, "mean_absolute_difference_as_percent_of_the_mean_size": 5.8, "mean_absolute_difference_in_changes_between_members_as_percent_of_their_mean_size": 43.5}}}, {"quantity": "the polar phase's e33, in C/m²", "methods_and_checks": ["DFT, for one domain at 0 K, from structures that the learned potential PET-MAD proposed. Each functional has its own relaxations. Signs are for an axis along the polarisation, as counted from the fluorite structure. This quantity wasn't checked against measurements in HfO2 or ZrO2."], "members": [{"member": "Al", "note": "No value in r²SCAN+rVV10. It relaxed to a structure nearer to the tetragonal phase."}, {"member": "Y", "r²SCAN": -0.87, "PBEsol": -1.0, "LDA": -1.23}, {"member": "La", "note": "No value in r²SCAN+rVV10. It distorted past our own limits for counting it as that phase, or changed its variant."}, {"member": "Gd", "r²SCAN": -0.98, "PBEsol": -1.1, "LDA": -1.35}, {"member": "Ga", "note": "No value in r²SCAN+rVV10. It relaxed to a structure nearer to the tetragonal phase."}, {"member": "Sc", "note": "In every method the polar cell lies 32 to 40% of the way from the pure phase to the tetragonal phase, so its piezoelectric constants can be far from an undistorted one's.", "r²SCAN": -0.06, "PBEsol": -0.33, "LDA": -0.46}]}, {"quantity": "the polar phase's d33 with its plane clamped, in pm/V", "methods_and_checks": ["DFT, for one domain at 0 K, from structures that the learned potential PET-MAD proposed. Each functional has its own relaxations. Signs are for an axis along the polarisation, as counted from the fluorite structure. This quantity wasn't checked against measurements in HfO2 or ZrO2."], "members": [{"member": "Al", "note": "No value in r²SCAN+rVV10. It relaxed to a structure nearer to the tetragonal phase."}, {"member": "Y", "r²SCAN": -2.57, "PBEsol": -2.35, "LDA": -1.98}, {"member": "La", "note": "No value in r²SCAN+rVV10. It distorted past our own limits for counting it as that phase, or changed its variant."}, {"member": "Gd", "r²SCAN": -2.94, "PBEsol": -2.67, "LDA": -2.3}, {"member": "Ga", "note": "No value in r²SCAN+rVV10. It relaxed to a structure nearer to the tetragonal phase."}, {"member": "Sc", "note": "In every method the polar cell lies 32 to 40% of the way from the pure phase to the tetragonal phase, so its piezoelectric constants can be far from an undistorted one's.", "r²SCAN": -2.49, "PBEsol": -2.62, "LDA": -5.69}]}, {"quantity": "the tetragonal phase's static permittivity normal to the film, with its fourfold axis at about 55° to the film's normal", "methods_and_checks": ["DFT, for one domain at 0 K, from structures that the learned potential PET-MAD proposed. Each functional has its own relaxations. Against measurements, the static permittivity of stress-free cells in r²SCAN+rVV10 had errors of −31 to +145% (8 values) in HfO2 and its alloys and −11 to +27% (6 values) in ZrO2 and its alloys."], "members": [{"member": "Al", "note": "In every method the tetragonal cell has distorted with the cell's own period, and only 33% of the Hf and Zr that could have eight bonds keep them. That can halve its permittivity.", "r²SCAN+rVV10": 24.2, "PBEsol": 25.9}, {"member": "Y", "note": "In r²SCAN the tetragonal cell has distorted with the cell's own period, and only 76% of the Hf and Zr that could have eight bonds keep them. That can halve its permittivity. The tetragonal phase's ions don't respond linearly to fields of ±1 MV/cm in r²SCAN+rVV10, so its linear values may hold only for much smaller ones.", "r²SCAN+rVV10": 52.9, "r²SCAN": 204.5, "PBEsol": 42.1, "LDA": 34.8}, {"member": "La", "note": "In every method the tetragonal cell has distorted with the cell's own period, and only 33 to 38% of the Hf and Zr that could have eight bonds keep them. That can halve its permittivity.", "r²SCAN+rVV10": 38.0, "r²SCAN": 38.1, "PBEsol": 33.4, "LDA": 30.0}, {"member": "Gd", "note": "In r²SCAN+rVV10 it's nearer to the cubic phase than to the tetragonal one. In every method the tetragonal cell has distorted with the cell's own period, and only 52 to 62% of the Hf and Zr that could have eight bonds keep them. That can halve its permittivity.", "r²SCAN+rVV10": 30.5, "r²SCAN": 32.4, "PBEsol": 32.4, "LDA": 29.4}, {"member": "Ga", "note": "In every method the tetragonal cell has distorted with the cell's own period, and only 38% of the Hf and Zr that could have eight bonds keep them. That can halve its permittivity. The tetragonal phase's ions don't respond linearly to fields of ±1 MV/cm in r²SCAN+rVV10, so its linear values may hold only for much smaller ones.", "r²SCAN+rVV10": 28.0, "r²SCAN": 25.5, "PBEsol": 26.5, "LDA": 26.4}, {"member": "Sc", "note": "In r²SCAN the tetragonal cell has distorted with the cell's own period, and only 57% of the Hf and Zr that could have eight bonds keep them. That can halve its permittivity. The other methods are in a less distorted form.", "r²SCAN+rVV10": 42.6, "r²SCAN": 29.7, "PBEsol": 44.0, "LDA": 36.4}], "agreement": {"margin": 0.3, "all methods": {"on_each_member's_sign": {"agree": 6, "disagree": 0}, "on_each_pair's_order": {"agree": 12, "disagree": 3}}, "PBEsol against r²SCAN+rVV10": {"on_each_member's_sign": {"agree": 6, "disagree": 0}, "on_each_pair's_order": {"agree": 14, "disagree": 1}, "mean_difference": -1.98, "mean_absolute_difference_as_percent_of_the_mean_size": 10.1, "mean_absolute_difference_in_changes_between_members_as_percent_of_their_mean_size": 43.8}, "r²SCAN against r²SCAN+rVV10": {"on_each_member's_sign": {"agree": 5, "disagree": 0}, "on_each_pair's_order": {"agree": 8}, "mean_difference": 27.6, "mean_absolute_difference_as_percent_of_the_mean_size": 88.0, "mean_absolute_difference_in_changes_between_members_as_percent_of_their_mean_size": 538.6}, "LDA against r²SCAN+rVV10": {"on_each_member's_sign": {"agree": 5, "disagree": 0}, "on_each_pair's_order": {"agree": 9, "disagree": 1}, "mean_difference": -7.0, "mean_absolute_difference_as_percent_of_the_mean_size": 18.2, "mean_absolute_difference_in_changes_between_members_as_percent_of_their_mean_size": 65.3}}}, {"quantity": "the monoclinic phase's static permittivity normal to the film, with its long axis (when stress-free) at about 55° to the film's normal, its twofold axis at about 55° to the film's normal and the normal within its acute angle", "methods_and_checks": ["DFT, for one domain at 0 K, from structures that the learned potential PET-MAD proposed. Each functional has its own relaxations. Against measurements, the static permittivity of stress-free cells in r²SCAN+rVV10 had errors of −31 to +145% (8 values) in HfO2 and its alloys and −11 to +27% (6 values) in ZrO2 and its alloys."], "members": [{"member": "Al", "note": "In every method the monoclinic cell lies 42 to 45% of the way from the pure phase to the tetragonal phase, so its permittivity can be far from an undistorted one's.", "r²SCAN+rVV10": 19.3, "PBEsol": 19.4}, {"member": "Ga", "note": "In r²SCAN+rVV10 and LDA the monoclinic cell lies 25% of the way from the pure phase to the polar phase, so its permittivity can be far from an undistorted one's.", "r²SCAN+rVV10": 20.2, "r²SCAN": 20.4, "PBEsol": 20.9, "LDA": 20.2}], "agreement": {"margin": 0.2, "all methods": {"on_each_member's_sign": {"disagree": 0}, "on_each_pair's_order": {"agree": 1, "disagree": 0}}, "PBEsol against r²SCAN+rVV10": {"on_each_member's_sign": {"disagree": 0}, "on_each_pair's_order": {"agree": 1, "disagree": 0}, "mean_difference": 0.4, "mean_absolute_difference_in_changes_between_members_as_percent_of_their_mean_size": 66.7}}}]}